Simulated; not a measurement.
{"formula": "Sr4Al6O12S", "space_group": "I-43m", "property": "surface energy and band edges", "of": {"face": "(1 0 0)", "terminations": ["2 O, with Al4S at 0.49 Å beneath it as cut", "4 O, with 2 Sr at 0.30 Å beneath it as cut"]}, "method": {"name": "r²SCAN on a slab", "program": "dft"}, "notes": ["The slab's two sides differ, so its energy and stress are their means, and any pair of numbers is in the order of the terminations.", "The slab is bare and stoichiometric. A learned potential (PET-OMat) chose its cut.", "The remaining notes are on the crystal's structure and ground state.", "The gap in r²SCAN is typically 20 to 30% too narrow, by our tests."], "caution": "Some of these results are doubtful; see the notes after them.", "structure": {"cell": {"a": 9.273}, "sites": [["Sr", "8c", 0.1848, 0.1848, 0.1848], ["Al", "12d", 0.25, 0.5, 0], ["O", "24g", 0.1521, 0.1521, 0.4474], ["S", "2a", 0, 0, 0]], "relaxed_in": "r²SCAN", "starting_structure": "a calculated one from the Materials Project", "slab": {"atoms": 115, "thickness_A": 23.2, "surface_cell": {"a": 9.27, "b": 9.27, "gamma": 90.0}}}, "values": {"mean_surface_energy_J_per_m2": null, "ionisation_energy_eV": null, "electron_affinity_eV": null}, "ground_state": {"method": "r²SCAN", "program": "dft", "energy_above_hull_meV_per_atom": 9, "magnetic_order": "none"}, "notes_on_the_results": {"notes": ["As cut, the slab has an electric field inside, from a polar cut or from charge that passes between its sides, and it wasn't relaxed. Another termination of this face needn't have one. Such a field tilts a slab's levels, and makes its energy depend on its thickness. So its figures are unreliable, and none is given as a value.", "The cut breaks 4.7 Al–O (1.75 Å), 4.7 Sr–O (2.47 to 3.07 Å) and 2.3 Sr–S (2.97 Å) bonds per nm², for the two new faces together."], "on_the_method": {"known_error": "None applies, since it gives no value."}}, "run_times": {"this_property": ["The learned potential PET-OMat, first guess at the structure, which DFT may not use (23 atoms): 11 s on 4 vCPUs (AMD EPYC).", "The learned potential PET-OMat, screening and relaxations of candidate slabs, 6 runs: from 83 s (at most 128 atoms, 1 face) to 7.5 min (at most 200 atoms, 1 face) on 16 vCPUs, summing to 19 min.", "r²SCAN single point, 22 runs: from 11 s (23 atoms, 36 k-points) to 9.5 min (138 atoms, 24 k-points, cell with vacuum) on 16 vCPUs (AMD EPYC), summing to 54 min.", "r²SCAN single point, 3 runs (23 atoms): from 18 s to 37 s (both of those: 54 k-points) on 4 vCPUs (AMD EPYC), summing to 79 s.", "r²SCAN relaxation in a fixed cell (69 atoms, 4 k-points, cell with vacuum, 21 steps): 2.5 min on 16 vCPUs (AMD EPYC).", "r²SCAN single point with band energies (23 atoms, 3×3×3 k-mesh, bands at 1 k-point): 12 s on 4 vCPUs (AMD EPYC).", "HSE06 single point with band energies (23 atoms, 3×3×3 k-mesh, bands at 1 k-point): 35 s on 16 vCPUs (AMD EPYC).", "Together these used 20 vCPU-hours.", "These runs were for 8 cuts of its faces together."]}}